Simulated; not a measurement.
{"formula": "GaS", "space_group": "P6_3/mmc", "property": "the elastic constants, and the bulk, shear and Young's moduli", "method": {"name": "small strains, starting from the crystal as relaxed in optB88-vdW", "program": "VASP 6.6.1", "run_in": "optB88-vdW", "as_run": ["VASP strained the relaxed crystal, in optB88-vdW."], "by_quantity": ["bulk modulus: optB88-vdW, Hill's mean"], "in_general": "The cell is strained slightly along each independent direction, its atoms are relaxed, and the elastic constants are read from the stresses, in the ground state's own method and magnetic order. The moduli are Hill's means for a dense polycrystal at 0 K. They say how a perfect crystal gives at first, and nothing of when it yields or breaks. Our DFT code, VASP or ABINIT gives the forces and stresses, and our own scripts fit the constants to them. Outside our DFT code they also relax the atoms, and they correct VASP's stress for its cutoff."}, "notes": ["VASP strained the relaxed crystal, in optB88-vdW."], "caution": "Some of these results are doubtful; see the notes after them.", "values": {"bulk_modulus_in_GPa": 34, "shear_modulus_in_GPa": 21, "Young's_modulus_in_GPa": 52}, "structure": {"cell": {"a": 3.63, "c": 15.608}, "sites": [["Ga", "4f", "1/3", "2/3", 0.1711], ["S", "4f", "1/3", "2/3", 0.6013]], "relaxed_in": "optB88-vdW", "starting_structure": "a measured one from the Crystallography Open Database"}, "notes_on_the_results": {"notes": ["Elastic constants in GPa (atoms relaxed under strains of about 1%, x along a and y in the plane of a and b): C₁₁ = 107, C₁₂ = 27.9, C₁₃ = 10.4, C₃₃ = 37.8, C₄₄ = 9.9.", "A polycrystal, by Hill's mean: bulk modulus 33.9 GPa, shear modulus 21.1 GPa, Young's modulus 52.4 GPa, Poisson's ratio 0.24. The crystal is so anisotropic that the mean is only a rough guide, since Reuss's and Voigt's bounds put the shear modulus between 16.7 and 25.5 GPa."]}, "run_times": {"this_calculation": ["The learned potential PET-OMat, finite-difference Hessian to precondition DFT's relaxation, 5 runs (8 atoms): 10 to 11 s each on 4 vCPUs (AMD EPYC), summing to 52 s.", "VASP, optB88-vdW relaxation in a fixed cell for the elastic constants, 5 runs (8 atoms, 128 k-points): from 49 s (2 steps) to 3.9 min (4 steps) on 16 vCPUs, summing to 11 min.", "Together these used 2.9 vCPU-hours."]}}